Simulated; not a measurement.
{"formula": "RbAgPuCl6", "space_group": "P-31c", "property": "relaxed structure and formation energy", "method": {"name": "r²SCAN+rVV10", "program": "dft", "known_error": "On compounds of Pa to Cm in our tests, with or without rVV10, it missed over 50 measured formation enthalpies by 0.07 to 0.08 eV per atom and 147 volumes by 2.2% on average."}, "notes": ["A learned potential took the relaxation's first steps, and DFT finished it. No distortion of lower symmetry was looked for, except any that an order of spins or orbitals brings, so the crystal may be unstable against one.", "The values with spin–orbit coupling rest on a further run, with no atom moved and the spins started along c. All the others leave it out. With Pa to Cm we haven't tested the coupling's effect on the formation energy against measurement, and it can differ much between functionals and between programs.", "The hull is built from a list of measured and predicted phases of these elements, in the same method. Most of those were relaxed by a learned potential and then loosely by DFT, which in a few left the potential's cell as it was.", "In our tests the cohesive energies of 22 transition metals missed by 0.4 eV per atom on average, and a compound carries its elements' errors in proportion.", "In our tests the cohesive energies of Th to Cm missed by up to 1 eV per atom.", "The density takes Pu's mass number as 244.", "The formation energy is relative to bcc Rb, fcc Ag, distorted δ-Pu (not its usual form, antiferromagnetic in r²SCAN+rVV10, unlike the real metal) and Cl₂ molecules.", "Our list of phases has no other structure of this formula, so none was compared.", "A partly filled 5f shell has several states in r²SCAN, and a calculation can end in one that is up to 0.1 eV per atom above the lowest, with another gap and another ranking of the magnetic orders.", "The moments on plutonium are the spins alone, without the orbital moment, which opposes the spin and is usually as large or larger. The real moments on plutonium, and their order, may be quite different, or they may vanish.", "Plutonium has no stable isotope, so this crystal is radioactive.", "r²SCAN+rVV10 can choose the wrong magnetic order, or give one to a crystal that really has none."], "caution": "Some of these results are doubtful; see the notes after them.", "values": {"formation_energy_eV_per_atom": -1.856, "energy_above_hull_meV_per_atom": 37, "cohesive_energy_eV_per_atom": 3.59, "band_gap_eV": 0.6, "gap_is_direct": false, "least_direct_gap_eV": 0.63, "density_g_per_cm3": 3.7, "volume_Å3_per_atom": 32.43, "magnetic_order": "ferromagnetic", "kind_of_order_is_decided_in_this_method": false, "net_moment_μB_per_formula_unit": 4.0, "formation_energy_with_spin_orbit_eV_per_atom": -1.868, "band_gap_with_spin_orbit_eV": 0.76, "dimensions_of_bonding": 3, "is_polar": false, "nearest_neighbours_Å": {"Pu–Cl": 2.61, "Ag–Cl": 2.73, "Rb–Cl": 3.23}, "neighbours": {"Rb": "6 Cl at 3.23 Å [RbCl₆ octahedron, angles 82 to 98°]", "Ag": "6 Cl at 2.73 Å [AgCl₆ octahedron, angles 83 to 94°]", "Pu": "6 Cl at 2.61 Å [PuCl₆ octahedron, angles 87 to 94°]", "Cl": "1 Pu at 2.61 Å, 1 Ag at 2.73 Å and 1 Rb at 3.23 Å"}, "shortest_distances_of_other_pairs_Å": {"Ag–Pu": 3.94}, "lowest_mixture_of_other_formulas": [{"formula": "Rb2PuCl6", "space_group": "P6_3mc", "share_of_atoms": 0.5, "formation_energy_eV_per_atom": -2.293, "structure_is_from": "the Materials Project"}, {"formula": "PuCl4", "space_group": "C2/c", "share_of_atoms": 0.278, "formation_energy_eV_per_atom": -2.151, "structure_is_by_analogy": true}, {"formula": "AgCl", "space_group": "Fm-3m", "share_of_atoms": 0.222, "formation_energy_eV_per_atom": -0.673, "structure_is_from": "the Materials Project"}], "energy_above_that_mixture_meV_per_atom": 37}, "structure": {"cell": {"a": 6.816, "c": 14.508}, "sites": [["Rb", "2b", 0, 0, 0], ["Ag", "2c", "1/3", "2/3", 0.25], ["Pu", "2d", "2/3", "1/3", 0.25], ["Cl", "12i", 0.0133, 0.3655, 0.6449]], "relaxed_in": "r²SCAN+rVV10", "before_relaxation": {"source": "a calculated one from the Alexandria database", "space_group": "P-31c", "cell": {"a": 6.977, "c": 14.748}, "sites": [["Rb", "2b", 0, 0, 0], ["Ag", "2c", "1/3", "2/3", 0.25], ["Pu", "2d", "2/3", "1/3", 0.25], ["Cl", "12i", 0.0195, 0.3732, 0.6463]]}}, "notes_on_the_results": {"notes": ["Through its 6 Cl, Ag shares edges with 3 Pu. Through its 6 Cl, Pu shares edges with 3 Ag. That count leaves out Rb.", "The magnetic order is undecided, since the lowest states are too close to rank with confidence.", "A distortion to a lower symmetry strains the crystal by up to 1.6% and shifts atoms by up to 0.05 Å, which is averaged out in the structure that is given.", "The band gap is indirect, from Γ to a point near k = (0.41, −0.2, 0.13). Both edges of the gap belong to the majority spin. The least direct gap within one spin lies at Γ. r²SCAN puts the filled 5f levels of plutonium too high and the empty ones too low, so the real gap may be much wider than r²SCAN's, as it was by 1.5 to 2 eV in our tests of three dioxides. Here k is in the reciprocal axes of the conventional cell.", "Spin–orbit coupling changes the gap by at most a third, and on average narrows the direct gaps by under a third of the least one, so the bands are taken not to be inverted by it."]}, "run_times": {"relaxation_and_ground_state": ["The learned potential PET-OMat, first guess at the structure, which DFT may not use (18 atoms): 13 s on 4 vCPUs (AMD EPYC).", "r²SCAN+rVV10 single point, 16 runs (spin-polarised): from 31 s (18 atoms, 50 k-points, light settings) to 8.1 min (36 atoms, 36 k-points, light settings) on 16 vCPUs (Intel Xeon), summing to 45 min.", "r²SCAN+rVV10 relaxation, 3 runs (48 k-points, spin-polarised): from 4.2 min (18 atoms, 5 steps) to 33 min (36 atoms, 2 steps) on 16 vCPUs (Intel Xeon), summing to 59 min.", "r²SCAN+rVV10 relaxation (36 atoms, 15 k-points, spin-polarised, 8 steps): 23 min on 32 vCPUs (Intel Xeon).", "r²SCAN+rVV10 relaxation, with its SCF unconverged (36 atoms, 15 k-points, spin-polarised): 7.4 min on 16 vCPUs (Intel Xeon).", "r²SCAN+rVV10 single point with band energies, 3 runs (18 atoms, spin-polarised): from 1.7 min (24 k-points, bands at 17 k-points) to 3.8 min (96 k-points, bands at 37 k-points) on 16 vCPUs, summing to 7.8 min.", "r²SCAN+rVV10+SOC single point with band energies, 2 runs (18 atoms, 24 k-points): 9.3 min (bands at 17 k-points) and 28 min (with a search for the band edges over many further k-points) on 16 vCPUs (Intel Xeon).", "Together these used 54 vCPU-hours."]}}